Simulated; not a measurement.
{"formula": "Y4GeAsS2", "space_group": "P2/m", "property": "optical response and colour of a metal", "method": {"name": "r²SCAN", "program": "dft", "known_error": "In our tests on 21 metals, its reflectance near 633 nm missed the measured one by 4 percentage points in the median, but by 19 to 28 in copper, TiN and AuAl₂, and in an earlier test by 38 in VN."}, "notes": ["The spectrum is that of independent particles, without local fields or spin–orbit coupling. The free electrons' damping isn't calculated, but taken as 0.1 eV. The transitions between bands are smeared by 0.1 eV, and their lifetimes, which would smooth peaks and dips, are left out.", "A reflectance is a flat surface's at normal incidence, and the colour is that of its mirror reflection in daylight. They and ε are means over polarisations. The film is free-standing and has that mean ε, and the sunlight is AM1.5G. The sphere is far smaller than the wavelength, and a value for a range is a mean over photon energy.", "The lowest plasmon is taken as the first energy at which ε₁ rises through zero with an ε₂ under 2, or under 5 if that zero is sharp. The strongest peak of energy loss can lie far higher. Over 8 eV ε₁ often grazes zero, so the plasmon can be many eV wide, and another zero could have counted. Its energy hasn't been tested against measurement."], "structure": {"cell": {"a": 6.97, "b": 4.049, "c": 7.011, "beta": 109.58}, "sites": [["Y", "2m", 0.2468, 0, 0.752], ["Y", "2n", 0.2466, 0.5, 0.2465], ["Ge", "1a", 0, 0, 0], ["As", "1f", 0, 0.5, 0.5], ["S", "1e", 0.5, 0.5, 0], ["S", "1g", 0.5, 0, 0.5]], "relaxed_in": "r²SCAN", "starting_structure": "a calculated one from the Alexandria database"}, "values": {"unscreened_plasma_energy_of_free_electrons_eV": 3.88, "polarisation_of_plasmon_and_onset": "none, as they are those of the mean ε", "lowest_plasmon_eV": 16.49, "interband_onset_eV": null, "reflectance_percent": {"450 nm": 30, "550 nm": 30, "633 nm": 31, "650 nm": 31}, "permittivity_at_633_nm": {"ε1": 5.6, "ε2": 7.6}, "interband_ε2": {"0.5 eV": 2.8, "0.75 eV": 1.2, "1 eV": 2.0, "1.25 eV": 3.5, "1.5 eV": 6.4, "2 eV": 7.4, "3 eV": 7.8, "5 eV": 7.1}, "colour_CIELAB": {"L*": 62, "a*": 1, "b*": 0, "C*": 2}, "sunlight_absorbed_by_an_opaque_piece_percent": 63, "daylight_through_a_10_nm_film_percent": 49, "width_of_hyperbolic_range_eV": 0.0, "absorption_of_a_small_sphere_in_water_um2_per_um3": {"400 to 700 nm": 14, "700 to 1350 nm": 12}, "mean_interband_ε2_from_800_to_2500_nm": 2.9}, "ground_state": {"method": "r²SCAN", "program": "dft", "energy_above_hull_meV_per_atom": 15, "magnetic_order": "none"}, "notes_on_the_results": {"notes": ["The mean ε₁ first rises through zero at 1.08 eV, but with an ε₂ of 3.8 that is too damped to count as a plasmon. With such a loss a zero counts only if its width is under a fifth of its energy, and this one's width is 0.30 eV, which depends on the assumed damping. The lowest zero that is sharp, or has little loss, is the plasmon at 16.49 eV.", "Up to 8 eV, the mean ε₂ of the transitions between bands has local peaks of 8.0 at 3.2 eV and 7.6 at 5.6 eV. It is already over 1 at 0.3 eV, the lowest energy that is looked at, so no onset is given. A clear window, in which it stays under 1 just above the plasmon, is looked for only where the plasmon lies under 5 eV.", "At 633 nm, depending on the polarisation, the reflectance runs from 29 to 33%, a contrast of 3 points by the unrounded values.", "Between 0.5 and 5 eV, a small sphere of it in water absorbs with its most prominent peak at 0.98 eV, where its cross-section for each volume is 32 μm² per μm³ and ε is −4.3 + 2.3i for the polarisation that absorbs most. By 5 eV that cross-section has risen further, to 39. The sphere's plasmon needs ε₁ near −3.5 and a small ε₂.", "From 6.58 eV to 7.37 eV, ε₁ is negative for one polarisation and positive for another, and that is the widest of several such stretches. But to count as hyperbolic it has to be larger in size than ε₂ in both, and no such range is 0.05 eV wide. Within that stretch it comes nearest at 7.14 eV, where ε is −1.1 + 6.8i along b and 1.2 + 7.4i perpendicular to the bc plane."]}, "run_times": {"this_property": ["r²SCAN single point with independent-particle optics (8 atoms, 336 k-points, 168-point k-mesh for the optics, 117 bands, k·p interpolation between the k-points): 98 s on 4 vCPUs (AMD EPYC)."]}}